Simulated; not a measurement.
{"material": "amorphous SiO₂/largely crystalline HfO₂ with an oxide layer of 75% Tb and 25% Pr", "family": "dipole layers between amorphous silica and largely crystalline hafnia", "design": {"dopant": "Pr", "codopant": "Tb", "share": 75}, "added_cations_1e14_per_cm2": {"Pr": 1.81, "Tb": 5.44}, "method": "Learned potentials made this structure. NEP89 quenched the two films, and PET-MAD relaxed them, and then, with every mass set to 25 u, melted the middle of the stack at 5000 K, held it at 3200 K for 4.5 ps, cooled it to 1400 K in 9 ps and then to 100 K, and relaxed it. r²SCAN in our DFT code at 500 eV (PAW, Γ point, dipole correction) then relaxed it for up to 12 steps, towards 0.12 eV/Å. Atoms tagged 0 stayed where the potentials put them, and those tagged 2 moved as one body. The undoped stacks' and crystalline oxides' values were calculated beforehand in our DFT code, with the same PAW files. A threshold shift is the vacuum step of a blank, which is the same stack with a layer of HfO₂, less this stack's. The learned potential is poor for open 4f shells, so it melted La in place of Pr, and only the DFT relaxation tells the two apart. There Pr is trivalent, with its 4f electrons held in the core, so their levels are left out of the gap. The learned potential is poor for open 4f shells, so it melted Y in place of Tb, and only the DFT relaxation tells the two apart. There Tb is trivalent, with its 4f electrons held in the core, so their levels are left out of the gap.", "check_against_measurements": "This method missed its check: for six elements, differences between mean shifts were 0.32 V off, where 0.25 was allowed and predicting no change gives 0.44. That supports a large change's direction, and not its size. The other quantities are unchecked. No measured shift was compared for Pr. No measured shift was compared for Tb.", "limits": "There is no silicon channel, gate metal or fixed charge, and the layer was put at the interface by hand. The potentials have no explicit long-range electrostatics. PET-MAD's energies favour large dipoles more than r²SCAN's do, so it probably exaggerates differences between layers. The slab's free faces can set its gap. The melt's height is fixed by an assumed volume for each oxide, which the added thickness mostly repeats.", "note": "This is one small glass. Its step scatters from glass to glass by 0.6 to 1.2 V, depending on the layer, so only the mean of many is a prediction. A state's shares are as our DFT code divides it among the atoms, and another division would give other shares.", "caution": "Some of these results are doubtful; see the notes after them.", "zero_of_the_shifts": "The blank only adds HfO₂ to HfO₂, which should shift nothing, yet its vacuum step lies 0.26 ± 0.05 V from that of the stack with no layer, for an unknown cause. So the zero of these shifts is unsure by about that much, and those from the blank were mostly more negative than the measured ones.", "threshold_shift_of_all_cells_V": {"mean": -0.464, "standard_error": 0.074, "cells": 128, "mean_from_the_stack_with_no_layer": -0.199}, "r2SCAN": {"vacuum_step_hafnia_less_silica_eV": -1.376, "slab_gap_eV": 3.989, "highest_filled_state_shares": {"O": 0.94, "Si": 0.04, "Hf": 0.0, "Pr": 0.01, "Tb": 0.01}, "lowest_empty_state_shares": {"O": 0.39, "Si": 0.0, "Hf": 0.6, "Pr": 0.0, "Tb": 0.01}, "threshold_shift_V": 0.46, "largest_force_left_eV_per_angstrom": 0.092, "dopants": {"Pr": {"effective_coordination_number": 5.08, "oxygen_bond_angstrom": 2.425, "share_of_its_oxygens_on_Si": 0.73, "share_of_its_oxygens_on_Hf": 0.18}, "Tb": {"effective_coordination_number": 5.7, "oxygen_bond_angstrom": 2.302, "share_of_its_oxygens_on_Si": 0.37, "share_of_its_oxygens_on_Hf": 0.59}}, "Si_O_Si_bridges": 42, "oxygens_on_one_Si": 12, "O_O_bonds": 0}, "structure_from_the_learned_potentials": {"cell_angstrom": [10.5, 10.5, 30.0], "elements": "O O O O O O O O O O Si O O Si O Si O Si Si Si O O Si O Si Si O O O O O O O O O Si Si Si Si O O O O Si Si Si Si O O O O O O Si O Si Si Si O Si Si O O O Si O O O O O O O O O Hf O O Hf O O O O Hf Hf O Hf Hf O O O O O O O Hf Hf Hf O O O Hf O O O O Hf O O O O O Hf Hf O O O O Hf O O O Hf Hf O O Hf Hf O O O Hf O Hf O O Hf Hf O Hf O Hf O O O O O O Pr O O Tb O Tb O O Tb O Tb Pr Tb O O O Tb", "tags": "11111101011001100110110011000111111010000000110010101101010001010100000021221212222211112112111112211221111222121222221121212211222221111121221111111111111111111111", "positions_angstrom": [[10.5, 2.631, 11.507], [2.012, 5.545, 13.834], [9.551, 10.064, 11.358], [1.294, 0.549, 10.462], [10.262, 5.485, 11.401], [9.209, 1.039, 16.214], [4.453, 9.65, 7.206], [9.293, 9.858, 14.234], [8.537, 1.467, 6.757], [8.191, 6.978, 10.678], [3.333, 4.864, 14.518], [7.376, 3.233, 5.444], [0.946, 4.693, 7.446], [3.757, 2.174, 12.918], [6.045, 0.333, 11.214], [6.876, 3.673, 9.367], [5.668, 2.308, 6.969], [6.573, 1.38, 12.545], [1.386, 2.166, 10.789], [7.638, 4.477, 6.485], [7.733, 4.485, 10.475], [6.98, 2.104, 9.757], [7.037, 1.801, 6.229], [3.736, 7.984, 9.264], [10.188, 0.562, 15.006], [10.408, 10.311, 10.006], [4.227, 7.091, 6.858], [0.634, 2.072, 7.037], [2.06, 8.692, 7.339], [0.215, 8.199, 12.807], [4.627, 5.79, 14.298], [3.894, 5.944, 10.828], [7.876, 8.6, 12.611], [8.063, 2.002, 12.463], [9.436, 3.953, 13.704], [10.15, 5.696, 7.469], [7.159, 7.399, 11.793], [1.544, 3.213, 7.775], [5.978, 0.838, 9.616], [6.539, 0.26, 5.852], [0.088, 8.867, 9.171], [5.784, 6.479, 8.834], [7.687, 3.846, 7.983], [4.573, 2.698, 8.095], [6.079, 6.529, 14.34], [4.784, 6.971, 10.036], [0.469, 8.68, 7.589], [9.09, 5.178, 6.344], [5.74, 7.914, 11.083], [5.279, 3.87, 9.009], [6.451, 0.377, 13.817], [10.352, 9.984, 6.814], [2.7, 2.497, 11.69], [9.422, 9.142, 12.712], [9.738, 0.863, 8.944], [9.558, 2.615, 12.851], [5.798, 6.813, 7.227], [8.988, 5.574, 10.462], [4.536, 1.378, 9.051], [9.944, 0.983, 7.343], [3.575, 8.362, 7.676], [6.718, 6.283, 12.85], [6.461, 5.6, 6.398], [10.422, 1.591, 13.805], [6.073, 9.755, 7.068], [3.623, 0.634, 13.358], [9.519, 5.755, 8.963], [6.605, 8.215, 6.916], [3.15, 3.108, 7.434], [6.627, 10.364, 8.484], [1.504, 2.949, 9.363], [10.481, 7.232, 7.072], [4.411, 1.182, 22.739], [4.166, 10.029, 18.76], [0.909, 7.904, 24.128], [0.906, 9.158, 22.545], [8.342, 7.986, 16.977], [6.158, 5.319, 23.028], [9.548, 5.584, 17.028], [0.911, 6.432, 22.741], [6.157, 3.944, 24.498], [7.905, 9.16, 22.546], [9.658, 5.321, 23.028], [4.41, 2.652, 24.13], [2.977, 8.271, 16.451], [0.942, 5.774, 20.122], [7.831, 7.754, 20.614], [9.631, 5.022, 20.913], [7.908, 6.435, 22.738], [2.445, 10.495, 20.913], [0.87, 3.494, 16.397], [0.912, 3.906, 22.548], [5.887, 7.921, 20.538], [6.025, 0.244, 20.813], [3.523, 6.547, 17.376], [0.873, 9.134, 20.344], [2.384, 3.343, 17.746], [2.66, 1.504, 24.556], [2.658, 3.945, 24.507], [3.701, 4.79, 18.597], [7.811, 4.243, 20.107], [9.654, 1.506, 24.556], [2.66, 6.756, 24.556], [6.151, 5.165, 20.958], [6.837, 0.801, 18.198], [4.248, 8.989, 20.475], [0.413, 7.298, 15.564], [6.158, 9.196, 24.504], [7.909, 1.187, 22.73], [4.409, 6.434, 22.737], [6.027, 2.893, 19.895], [9.656, 0.07, 23.029], [4.408, 4.182, 20.393], [6.157, 6.753, 24.555], [9.658, 6.755, 24.554], [4.414, 9.159, 22.543], [4.406, 3.907, 22.547], [2.658, 0.07, 23.028], [3.362, 2.492, 19.927], [8.949, 2.411, 19.767], [0.908, 1.182, 22.745], [4.986, 1.39, 18.932], [4.41, 7.904, 24.128], [0.912, 3.938, 19.187], [2.659, 9.197, 24.497], [7.908, 2.654, 24.124], [7.429, 6.039, 17.322], [8.208, 9.268, 19.502], [7.908, 3.912, 22.542], [6.163, 1.503, 24.553], [7.908, 7.904, 24.129], [9.657, 3.947, 24.5], [6.161, 0.067, 23.028], [2.667, 5.201, 20.988], [1.198, 1.59, 18.322], [10.325, 7.472, 17.377], [7.848, 0.628, 19.964], [2.59, 7.916, 20.281], [0.908, 2.655, 24.132], [7.719, 4.105, 18.068], [2.659, 5.317, 23.033], [9.653, 9.197, 24.501], [9.952, 0.181, 20.874], [3.779, 1.849, 17.357], [0.722, 9.188, 18.325], [3.464, 3.315, 14.069], [5.876, 8.15, 14.57], [7.3, 9.803, 15.959], [10.205, 7.504, 20.367], [7.899, 6.262, 19.354], [4.888, 9.398, 12.887], [1.104, 10.419, 15.478], [1.029, 2.056, 20.481], [5.462, 6.702, 17.516], [1.456, 6.445, 18.26], [1.827, 8.524, 14.48], [5.344, 2.46, 12.496], [2.348, 10.388, 17.376], [1.808, 6.548, 11.622], [0.1, 5.087, 15.062], [3.082, 4.955, 16.154], [3.104, 8.198, 12.822], [7.076, 5.826, 15.375], [9.637, 2.908, 17.625]]}, "structure_after_r2SCAN": {"cell_angstrom": [10.5, 10.5, 30.0], "elements": "O O O O O O O O O O Si O O Si O Si O Si Si Si O O Si O Si Si O O O O O O O O O Si Si Si Si O O O O Si Si Si Si O O O O O O Si O Si Si Si O Si Si O O O Si O O O O O O O O O Hf O O Hf O O O O Hf Hf O Hf Hf O O O O O O O Hf Hf Hf O O O Hf O O O O Hf O O O O O Hf Hf O O O O Hf O O O Hf Hf O O Hf Hf O O O Hf O Hf O O Hf Hf O Hf O Hf O O O O O O Pr O O Tb O Tb O O Tb O Tb Pr Tb O O O Tb", "tags": "11111101011001100110110011000111111010000000110010101101010001010100000021221212222211112112111112211221111222121222221121212211222221111121221111111111111111111111", "positions_angstrom": [[10.278, 2.601, 11.342], [1.739, 5.338, 13.504], [9.338, 10.06, 11.247], [1.201, 0.513, 10.518], [10.128, 5.494, 11.452], [8.854, 0.988, 15.982], [4.453, 9.65, 7.206], [9.086, 9.815, 14.06], [8.537, 1.467, 6.757], [8.082, 6.986, 10.579], [3.046, 4.764, 14.289], [7.376, 3.233, 5.444], [0.946, 4.693, 7.446], [3.546, 2.065, 12.906], [5.922, 0.267, 11.168], [6.876, 3.673, 9.367], [5.668, 2.308, 6.969], [6.355, 1.278, 12.511], [1.237, 2.149, 10.761], [7.638, 4.477, 6.485], [7.707, 4.479, 10.478], [6.974, 2.1, 9.757], [7.037, 1.801, 6.229], [3.736, 7.984, 9.264], [9.896, 0.559, 14.814], [10.335, 10.288, 9.999], [4.227, 7.091, 6.858], [0.634, 2.072, 7.037], [2.06, 8.692, 7.339], [0.011, 8.17, 12.585], [4.315, 5.672, 13.928], [3.767, 5.836, 10.675], [7.676, 8.544, 12.528], [7.842, 1.85, 12.357], [9.033, 3.903, 13.458], [10.15, 5.696, 7.469], [7.021, 7.326, 11.702], [1.544, 3.213, 7.775], [5.978, 0.838, 9.616], [6.539, 0.26, 5.852], [0.088, 8.867, 9.171], [5.784, 6.479, 8.834], [7.687, 3.846, 7.983], [4.573, 2.698, 8.095], [5.777, 6.362, 14.102], [4.703, 6.887, 9.987], [0.469, 8.68, 7.589], [9.09, 5.178, 6.344], [5.593, 7.843, 11.047], [5.279, 3.87, 9.009], [6.216, 0.274, 13.772], [10.352, 9.984, 6.814], [2.5, 2.478, 11.709], [9.21, 9.094, 12.56], [9.738, 0.863, 8.944], [9.29, 2.564, 12.658], [5.798, 6.813, 7.227], [8.922, 5.594, 10.447], [4.536, 1.378, 9.051], [9.944, 0.983, 7.343], [3.575, 8.362, 7.676], [6.591, 6.151, 12.69], [6.461, 5.6, 6.398], [10.184, 1.606, 13.646], [6.073, 9.755, 7.068], [3.393, 0.517, 13.297], [9.519, 5.755, 8.963], [6.605, 8.215, 6.916], [3.15, 3.108, 7.434], [6.627, 10.364, 8.484], [1.504, 2.949, 9.363], [10.481, 7.232, 7.072], [3.831, 0.973, 22.427], [3.718, 9.89, 18.478], [0.329, 7.694, 23.817], [0.326, 8.948, 22.234], [7.902, 7.788, 16.718], [5.578, 5.11, 22.716], [9.116, 5.384, 16.749], [0.331, 6.222, 22.429], [5.577, 3.735, 24.187], [7.325, 8.95, 22.234], [9.078, 5.111, 22.717], [3.83, 2.442, 23.818], [2.523, 8.166, 16.292], [0.382, 5.587, 19.828], [7.277, 7.606, 20.324], [9.081, 4.82, 20.617], [7.328, 6.225, 22.427], [1.863, 10.321, 20.594], [0.486, 3.385, 16.087], [0.332, 3.697, 22.237], [5.329, 7.732, 20.251], [5.501, 0.066, 20.51], [3.048, 6.438, 17.209], [0.32, 8.948, 20.033], [1.907, 3.171, 17.478], [2.08, 1.295, 24.244], [2.078, 3.736, 24.195], [3.189, 4.622, 18.327], [7.252, 4.071, 19.817], [9.074, 1.296, 24.244], [2.08, 6.546, 24.245], [5.573, 4.977, 20.657], [6.366, 0.64, 17.859], [3.728, 8.834, 20.168], [0.014, 7.206, 15.276], [5.578, 8.986, 24.192], [7.329, 0.978, 22.418], [3.829, 6.225, 22.425], [5.526, 2.704, 19.609], [9.076, -0.14, 22.718], [3.856, 3.972, 20.108], [5.577, 6.544, 24.244], [9.078, 6.546, 24.243], [3.834, 8.949, 22.232], [3.826, 3.698, 22.236], [2.078, -0.14, 22.717], [2.853, 2.294, 19.595], [8.447, 2.251, 19.476], [0.328, 0.973, 22.434], [4.506, 1.246, 18.595], [3.83, 7.694, 23.816], [0.361, 3.788, 18.868], [2.079, 8.987, 24.186], [7.328, 2.444, 23.813], [6.945, 5.904, 17.069], [7.633, 9.104, 19.185], [7.328, 3.702, 22.231], [5.583, 1.293, 24.241], [7.328, 7.695, 23.818], [9.077, 3.738, 24.188], [5.581, -0.142, 22.716], [2.104, 5.003, 20.682], [0.68, 1.474, 18.038], [9.868, 7.284, 17.075], [7.332, 0.47, 19.662], [2.08, 7.767, 19.905], [0.328, 2.446, 23.821], [7.185, 3.965, 17.792], [2.079, 5.108, 22.721], [9.073, 8.987, 24.189], [9.373, -0.015, 20.563], [3.292, 1.703, 17.053], [0.149, 9.036, 18.033], [3.256, 3.176, 14.074], [5.611, 7.978, 14.374], [7.026, 9.768, 15.796], [9.659, 7.323, 20.068], [7.362, 6.09, 19.114], [4.66, 9.285, 12.763], [0.81, 10.427, 15.279], [0.393, 1.899, 20.182], [4.993, 6.541, 17.29], [0.949, 6.276, 18.0], [1.491, 8.52, 14.304], [5.127, 2.349, 12.471], [1.863, 10.254, 17.215], [1.696, 6.531, 11.466], [-0.192, 5.002, 14.726], [2.672, 4.98, 15.875], [2.864, 8.114, 12.705], [6.635, 5.539, 15.165], [9.169, 2.923, 17.324]]}, "notes_on_the_results": {"known_limit": "Where our DFT code holds a lanthanide's 4f shell in the core, it uses pslibrary's PAW files with an added f projector. That projector was set by agreement with VASP, so a repeat in VASP isn't wholly independent. "}, "run_times": ["melt and quench of 2 cells with the learned potential PET-MAD, 64 runs (164 atoms): 2,642 to 5,636 s each on 4 vCPUs (AMD EPYC, Intel Xeon).", "r²SCAN relaxation in our DFT code, 128 runs (164 atoms): 145 to 1,518 s each on 16 vCPUs (AMD EPYC, Intel Xeon).", "HSE06 single point in our DFT code, 4 runs (164 atoms): 459 to 726 s each on 16 vCPUs (AMD EPYC)."]}